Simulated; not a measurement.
{"formula": "SrGa3Al4", "space_group": "P4/mmm", "property": "optical response and colour of a metal", "method": {"name": "r²SCAN", "program": "dft", "known_error": "In our tests on 21 metals, its reflectance near 633 nm missed the measured one by 4 percentage points in the median, but by 19 to 28 in copper, TiN and AuAl₂, and in an earlier test by 38 in VN."}, "notes": ["The spectrum is that of independent particles, without local fields or spin–orbit coupling. The free electrons' damping isn't calculated, but taken as 0.1 eV. The transitions between bands are smeared by 0.1 eV, and their lifetimes, which would smooth peaks and dips, are left out.", "A reflectance is a flat surface's at normal incidence, and the colour is that of its mirror reflection in daylight. They and ε are means over polarisations. The film is free-standing and has that mean ε, and the sunlight is AM1.5G. The sphere is far smaller than the wavelength, and a value for a range is a mean over photon energy. The dip is the lowest clear local minimum from 390 to 750 nm, and its place is only rough.", "The lowest plasmon is taken as the first energy at which ε₁ rises through zero with an ε₂ under 2, or under 5 if that zero is sharp. The strongest peak of energy loss can lie far higher. Over 8 eV ε₁ often grazes zero, so the plasmon can be many eV wide, and another zero could have counted. Its energy hasn't been tested against measurement."], "values": {"unscreened_plasma_energy_of_free_electrons_eV": 4.69, "least_unscreened_plasma_energy_over_polarisations_eV": 2.17, "polarisation_of_plasmon_and_onset": "across c", "lowest_plasmon_eV": 13.67, "interband_onset_eV": null, "reflectance_percent": {"450 nm": 70, "550 nm": 60, "633 nm": 66, "650 nm": 66}, "permittivity_at_633_nm": {"ε1": -3.2, "ε2": 30}, "dip_in_reflectance": {"wavelength_nm": 540, "reflectance_percent": 60}, "interband_ε2": {"0.5 eV": 33, "0.75 eV": 22, "1 eV": 28, "1.25 eV": 41, "1.5 eV": 38, "2 eV": 29, "3 eV": 22, "5 eV": 4.3}, "plasmonic_quality_−ε1/ε2_at_633_nm": 0.11, "colour_CIELAB": {"L*": 83, "a*": 6, "b*": -6, "C*": 8}, "sunlight_absorbed_by_an_opaque_piece_percent": 36, "daylight_through_a_10_nm_film_percent": 15, "width_of_hyperbolic_range_eV": 0.0, "absorption_of_a_small_sphere_in_water_um2_per_um3": {"400 to 700 nm": 8.1, "700 to 1350 nm": 2.6}, "mean_interband_ε2_from_800_to_2500_nm": 32}, "structure": {"cell": {"a": 4.496, "c": 7.976}, "sites": [["Sr", "1a", 0, 0, 0], ["Ga", "1b", 0, 0, 0.5], ["Ga", "2h", 0.5, 0.5, 0.1586], ["Al", "4i", 0, 0.5, 0.3276]], "relaxed_in": "r²SCAN", "starting_structure": "a calculated one from the Alexandria database"}, "ground_state": {"method": "r²SCAN", "program": "dft", "energy_above_hull_meV_per_atom": 46, "magnetic_order": "none"}, "notes_on_the_results": {"notes": ["The free electrons' plasma energy is 4.69 eV (5.5 across c and 2.2 along c). The plasmon is given for light polarised across c, where the crystal conducts best. That polarisation's ε₁ first rises through zero at 0.89 eV, but with an ε₂ of 34 that is too damped to count as a plasmon. The lowest zero that is sharp, or has little loss, is the plasmon at 13.67 eV.", "Up to 8 eV, the mean ε₂ of the transitions between bands has local peaks of 43 at 1.4 eV and 38 at 2.6 eV. For light polarised across c, the ε₂ of the transitions between bands is already over 1 at 0.3 eV, the lowest energy that is looked at, so no onset is given. A clear window, in which it stays under 1 just above the plasmon, is looked for only where the plasmon lies under 5 eV.", "At 633 nm, by axis, ε is −15 + 29i across c and 20 + 33i along c. Depending on the polarisation, it reflects 70% across c and 57% along c, a contrast of 13 points.", "The absorption of a small sphere of it in water has no strong, clear peak between 0.5 and 5 eV, but rises to 55 μm² per μm³ by 5 eV. The sphere's plasmon needs ε₁ near −3.5 and a small ε₂.", "From 1.35 eV to 2.67 eV, ε₁ is negative for one polarisation and positive for another, and that is the widest of several such stretches. But to count as hyperbolic it has to be larger in size than ε₂ in both, and no such range is 0.05 eV wide. Within that stretch it comes nearest at 2.00 eV, where ε is −14 + 27i across c and 20 + 32i along c."]}, "run_times": {"this_property": ["r²SCAN single point with independent-particle optics (8 atoms, 384 k-points, 192-point k-mesh for the optics, 86 bands, k·p interpolation between the k-points): 54 s on 4 vCPUs (AMD EPYC)."]}}